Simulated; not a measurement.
{"formula": "BaRh2Al5", "space_group": "Immm", "property": "electric field gradients and quadrupole couplings", "method": {"name": "r²SCAN", "program": "dft", "known_error": "In our tests on 74 crystals, 83 quadrupole couplings of various elements lay typically 10% from the measured ones, and within 25% four times in five, though small ones can be far off."}, "notes": ["The gradients are for atoms at rest. Vzz is the tensor's principal value of largest size. A coupling is the size of eQVzz/h, for the isotope's tabulated quadrupole moment Q (Stone, IAEA, INDC(NDS)-0833, 2021). A site's number counts its element's sites in the structure's order."], "caution": "Some of these results are doubtful; see the notes after them.", "values": {"sites": {"Ba": {"Vzz_1e21_V_per_m2": 9.17, "asymmetry": 0.61, "isotope": "137Ba", "quadrupole_coupling_size_MHz": 52.3, "highest_NQR_line_MHz": 27.7}, "Rh": {"Vzz_1e21_V_per_m2": -1.34, "asymmetry": 0.53}, "Al1": {"Vzz_1e21_V_per_m2": -6.5, "asymmetry": 0.14, "Vzz_axis": "along c (towards a neighbouring Rh)", "isotope": "27Al", "quadrupole_coupling_size_MHz": 23.1, "highest_NQR_line_MHz": 6.89}, "Al2": {"Vzz_1e21_V_per_m2": 3.17, "asymmetry": 0.25, "Vzz_axis": "along c", "isotope": "27Al", "quadrupole_coupling_size_MHz": 11.2, "highest_NQR_line_MHz": 3.33}}}, "structure": {"cell": {"a": 4.174, "b": 7.263, "c": 10.504}, "sites": [["Ba", "2a", 0, 0, 0], ["Rh", "4j", 0.5, 0, 0.2764], ["Al", "2d", 0.5, 0, 0.5], ["Al", "8l", 0, 0.1879, 0.3282]], "relaxed_in": "r²SCAN", "starting_structure": "a calculated one from the Alexandria database"}, "ground_state": {"method": "r²SCAN", "program": "dft", "energy_above_hull_meV_per_atom": 43, "magnetic_order": "none"}, "notes_on_the_results": {"notes": ["By Löwdin's projections, Al1's p orbital along the axis of Vzz holds 0.80 electrons, and the two across it 0.58 each on average; Al2's p orbital along the axis of Vzz holds 0.63 electrons, and the two across it 0.73 each on average. These counts move charge from anions to cations, so they compare only between sites with like neighbours, and to about 0.03 electron. In our tests such counts followed large changes of a gradient, but not always those of about 10%.", "At Ba and Rh, a coarser mesh of k-points may change the gradient by up to a quarter, or by 0.04 × 10²¹ V/m² where it is small."]}, "run_times": {"this_property": ["r²SCAN single point with electric field gradients, 2 runs (8 atoms): 10 s (1,215 k-points) and 13 s (2,560 k-points) on 16 vCPUs (AMD EPYC).", "r²SCAN single point (8 atoms, 540 k-points): 13 s on 4 vCPUs (AMD EPYC).", "Together these used 7.0 vCPU-minutes."]}}